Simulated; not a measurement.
{"formula": "Li2NiO2", "space_group": "Immm", "property": "electric field gradients and quadrupole couplings", "method": {"name": "r²SCAN+U (U = 2.4 eV on Ni)", "program": "our DFT code", "known_error": "In our tests on 74 crystals, none a known magnet or with a U, 83 quadrupole couplings lay typically 10% from the measured ones, but small ones can be far off, and in four salts with nearly degenerate d orbitals Fe's Mössbauer splittings were mostly 1.6 to 3 times too large."}, "notes": ["The gradients are for atoms at rest. Vzz is the tensor's principal value of largest size. A coupling is the size of eQVzz/h, for the isotope's tabulated quadrupole moment Q (Stone, IAEA, INDC(NDS)-0833, 2021).", "The gradient at Ni is less sure than the known error says. In our repeats of gradients over 0.3 × 10²¹ V/m² that passed our other checks, our DFT code's and VASP's sizes differed by over a quarter at 17 of 48 sites of Ni and 12 of 44 of Ir, against 4% of all others.", "The remaining notes are on the crystal's structure and ground state.", "A real form can lie above another if it is made at high pressure or temperature. DFT can also misrank two forms, as r²SCAN puts rutile above anatase, and hcp Co above bcc.", "In a compound of low-spin Fe, Co or Ni without moments, the gap in r²SCAN+U can be too wide as well as too narrow."], "structure": {"cell": {"a": 2.769, "b": 3.738, "c": 8.918}, "sites": [["Li", "4i", 0, 0, 0.2995], ["Ni", "2a", 0, 0, 0], ["O", "4j", 0.5, 0, 0.1423]], "relaxed_in": "r²SCAN+U (U = 2.4 eV on Ni)", "starting_structure": "a measured one from the Crystallography Open Database"}, "values": {"sites": {"Li": {"Vzz_1e21_V_per_m2": -0.24, "asymmetry": 0.29, "Vzz_axis": "along b", "isotope": "7Li", "quadrupole_coupling_size_MHz": 0.228, "highest_NQR_line_MHz": 0.115}, "Ni": {"Vzz_1e21_V_per_m2": -21.7, "asymmetry": 0.04, "isotope": "61Ni", "quadrupole_coupling_size_MHz": 85.1, "highest_NQR_line_MHz": 42.6}, "O": {"Vzz_1e21_V_per_m2": -5.88, "asymmetry": 0.43, "isotope": "17O", "quadrupole_coupling_size_MHz": 3.64, "highest_NQR_line_MHz": 1.06}}}, "ground_state": {"method": "r²SCAN+U", "program": "our DFT code", "energy_above_hull_meV_per_atom": 56, "magnetic_order": "none"}, "notes_on_the_results": {"notes": ["The remaining notes are on the crystal's structure and ground state.", "The crystal lies 56 meV per atom above another structure of this formula, one from the Materials Project in space group P-3m1."]}, "run_times": {"this_property": ["Our DFT code, r²SCAN+U single point with electric field gradients (5 atoms, 972 k-points): 7 s on 4 vCPUs (AMD EPYC)."]}}